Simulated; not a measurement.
{"material": "amorphous Si₀.₈Zr₀.₂O₂ on 4H-SiC", "family": "amorphous insulators on GaN and silicon carbide", "design": {"channel": "4H-SiC", "host": "Si", "guest": "Zr", "share": 0.2, "nitrogen": 0}, "what": "one periodic stack of amorphous Si₀.₈Zr₀.₂O₂ and 4H-SiC(0001), with two interfaces", "formula": "Zr7C120H24O82Si148", "method": "Quenched from the melt with the learned potential PET-MAD, and partly relaxed in r²SCAN with the channel's inner planes held. The barriers use this stack's line-up, HSE06 edges for the channel, and dielectric-dependent PBE0 edges for the vibrating glass. The channel is two mirrored halves, whose backs are capped with hydrogen and face each other across a gap.", "check_against_measurements": {"summary": "Barriers for holes were compared with 18 photoemission values from three groups, mostly of simple oxides on GaN. A change of insulator within one group's values was 0.63 eV off, against 1.03 eV for predicting no change, but among the metal oxides alone it was hardly better than predicting no change. Barriers for electrons failed the same check (1.6 eV off, no better than no change), and oxynitrides, the interface's own dipole and the other properties are unchecked.", "properties": {"barrier for holes": {"bar": "missed, with an error in a change of 0.63 eV, where 0.5 was allowed and predicting no change gives 1.03", "least_change_taken_as_resolved": "0.65 eV"}}, "failed": {"barrier for electrons": "an error in a change of 1.63 eV, against a bar of 0.50 and 1.60 for predicting no change"}}, "known_limit": "Against 12 measured cases on GaN and SiC, ten of this method's conduction edges were within about 0.8 eV, as often high as low. MgO's was about 3 eV too low, and that of an oxide of Al and Ti 1.5 eV too high. So a change in the barrier for electrons between insulators was no better than predicting none.", "caveats": ["By our own rule, a cell is partly crystallised if its cations' strongest Bragg peak is over half a perfect crystal's. Glassy ones have 0.15 to 0.4 of it, and some lie between.", "The hybrid's gaps of these glasses can miss those of real films by about 2 eV either way. Silica's is 9.9 eV against a measured 8.9 (Afanas'ev and Stesmans, 2000), and MgO's barriers on GaN are 2.3 eV for holes and 0.1 for electrons, against a measured 1.2 and 2.8 (Supardan and colleagues, 2019)."], "against_photoemission": "This very pair wasn't compared. In the check's SiO₂ on 4H-SiC, the insulator's conduction edge over the channel's valence edge is 0.13 eV above one group's measured value, and the barrier for holes is 0.88 eV above one group's measured value. This design may miss by another amount.", "quench_ps": 13.8, "partly_crystallised": false, "strongest_bragg_peak_of_the_cations": 0.293, "barriers_ev": {"electrons": 2.167, "holes": 3.677}, "r2scan_gap_at_one_k_point_ev": 2.152, "largest_force_left_ev_angstrom": 0.095, "structure_from_learned_potential": {"lattice_angstrom": [[9.228, 5.328, 0.0], [-9.228, 5.328, 0.0], [0.0, 0.0, 47.279]], "sites_fractional": [["Si", 0.9959, 0.5069, 0.5817], ["Si", 0.1659, 0.8376, 0.5766], ["Si", 0.005, 0.0051, 0.5799], ["Si", 0.1594, 0.3237, 0.5826], ["Si", 0.3317, 0.6717, 0.5809], ["Si", 0.3353, 0.1711, 0.5787], ["Si", 0.4987, 0.4997, 0.5805], ["Si", 0.6727, 0.8429, 0.5812], ["Si", 0.498, 0.0027, 0.5785], ["Si", 0.6632, 0.3347, 0.5783], ["Si", 0.8294, 0.6664, 0.5796], ["Si", 0.8293, 0.1676, 0.5799], ["C", 0.1648, 0.6672, 0.5663], ["C", 0.3338, 0.0045, 0.5648], ["C", 0.1689, 0.1687, 0.5656], ["C", 0.3289, 0.4999, 0.5696], ["C", 0.5013, 0.8353, 0.567], ["C", 0.4995, 0.337, 0.5648], ["C", 0.6642, 0.6704, 0.5678], ["C", 0.8366, 0.0048, 0.5663], ["C", 0.6644, 0.1682, 0.566], ["C", 0.8311, 0.5011, 0.5661], ["C", 0.9964, 0.8336, 0.5663], ["C", 0.9983, 0.3376, 0.5689], ["Si", 0.1661, 0.6658, 0.5264], ["Si", 0.3337, 0.0013, 0.5256], ["Si", 0.167, 0.1673, 0.5263], ["Si", 0.3321, 0.4996, 0.5277], ["Si", 0.5004, 0.8334, 0.5267], ["Si", 0.4997, 0.334, 0.5258], ["Si", 0.666, 0.6675, 0.527], ["Si", 0.8339, 0.0008, 0.5266], ["Si", 0.6662, 0.1667, 0.5262], ["Si", 0.8333, 0.5001, 0.5264], ["Si", 0.9989, 0.8334, 0.5263], ["Si", 1.0, 0.3344, 0.5276], ["C", 0.1667, 0.5, 0.5132], ["C", 0.3333, 0.8333, 0.5132], ["C", 0.1667, 1.0, 0.5132], ["C", 0.3333, 0.3333, 0.5132], ["C", 0.5, 0.6667, 0.5132], ["C", 0.5, 0.1667, 0.5132], ["C", 0.6667, 0.5, 0.5132], ["C", 0.8333, 0.8333, 0.5132], ["C", 0.6667, 1.0, 0.5132], ["C", 0.8333, 0.3333, 0.5132], ["C", 0.0, 0.6667, 0.5132], ["C", 0.0, 0.1667, 0.5132], ["Si", 0.1667, 0.5, 0.4731], ["Si", 0.3333, 0.8333, 0.4731], ["Si", 0.1667, 1.0, 0.4731], ["Si", 0.3333, 0.3333, 0.4731], ["Si", 0.5, 0.6667, 0.4731], ["Si", 0.5, 0.1667, 0.4731], ["Si", 0.6667, 0.5, 0.4731], ["Si", 0.8333, 0.8333, 0.4731], ["Si", 0.6667, 1.0, 0.4731], ["Si", 0.8333, 0.3333, 0.4731], ["Si", 0.0, 0.6667, 0.4731], ["Si", 0.0, 0.1667, 0.4731], ["C", 0.1667, 0.6667, 0.4598], ["C", 0.3333, 0.0, 0.4598], ["C", 0.1667, 0.1667, 0.4598], ["C", 0.3333, 0.5, 0.4598], ["C", 0.5, 0.8333, 0.4598], ["C", 0.5, 0.3333, 0.4598], ["C", 0.6667, 0.6667, 0.4598], ["C", 0.8333, 0.0, 0.4598], ["C", 0.6667, 0.1667, 0.4598], ["C", 0.8333, 0.5, 0.4598], ["C", 0.0, 0.8333, 0.4598], ["C", 0.0, 0.3333, 0.4598], ["Si", 0.1667, 0.6667, 0.4199], ["Si", 0.3333, 0.0, 0.4199], ["Si", 0.1667, 0.1667, 0.4199], ["Si", 0.3333, 0.5, 0.4199], ["Si", 0.5, 0.8333, 0.4199], ["Si", 0.5, 0.3333, 0.4199], ["Si", 0.6667, 0.6667, 0.4199], ["Si", 0.8333, 0.0, 0.4199], ["Si", 0.6667, 0.1667, 0.4199], ["Si", 0.8333, 0.5, 0.4199], ["Si", 0.0, 0.8333, 0.4199], ["Si", 0.0, 0.3333, 0.4199], ["C", 1.0, 0.5, 0.4067], ["C", 0.1667, 0.8333, 0.4067], ["C", 0.0, 0.0, 0.4067], ["C", 0.1667, 0.3333, 0.4067], ["C", 0.3333, 0.6667, 0.4067], ["C", 0.3333, 0.1667, 0.4067], ["C", 0.5, 0.5, 0.4067], ["C", 0.6667, 0.8333, 0.4067], ["C", 0.5, 1.0, 0.4067], ["C", 0.6667, 0.3333, 0.4067], ["C", 0.8333, 0.6667, 0.4067], ["C", 0.8333, 0.1667, 0.4067], ["Si", 1.0, 0.5, 0.3666], ["Si", 0.1667, 0.8333, 0.3666], ["Si", 0.0, 0.0, 0.3666], ["Si", 0.1667, 0.3333, 0.3666], ["Si", 0.3333, 0.6667, 0.3666], ["Si", 0.3333, 0.1667, 0.3666], ["Si", 0.5, 0.5, 0.3666], ["Si", 0.6667, 0.8333, 0.3666], ["Si", 0.5, 1.0, 0.3666], ["Si", 0.6667, 0.3333, 0.3666], ["Si", 0.8333, 0.6667, 0.3666], ["Si", 0.8333, 0.1667, 0.3666], ["C", 0.1667, 0.6667, 0.3533], ["C", 0.3333, 0.0, 0.3533], ["C", 0.1667, 0.1667, 0.3533], ["C", 0.3333, 0.5, 0.3533], ["C", 0.5, 0.8333, 0.3533], ["C", 0.5, 0.3333, 0.3533], ["C", 0.6667, 0.6667, 0.3533], ["C", 0.8333, 0.0, 0.3533], ["C", 0.6667, 0.1667, 0.3533], ["C", 0.8333, 0.5, 0.3533], ["C", 0.0, 0.8333, 0.3533], ["C", 0.0, 0.3333, 0.3533], ["H", 0.1667, 0.6667, 0.3306], ["H", 0.3333, 0.0, 0.3306], ["H", 0.1667, 0.1667, 0.3306], ["H", 0.3333, 0.5, 0.3306], ["H", 0.5, 0.8333, 0.3306], ["H", 0.5, 0.3333, 0.3306], ["H", 0.6667, 0.6667, 0.3306], ["H", 0.8333, 0.0, 0.3306], ["H", 0.6667, 0.1667, 0.3306], ["H", 0.8333, 0.5, 0.3306], ["H", 0.0, 0.8333, 0.3306], ["H", 0.0, 0.3333, 0.3306], ["Si", 0.9995, 0.5008, 0.0004], ["Si", 0.1633, 0.8305, 0.9985], ["Si", 0.9998, 0.9998, 0.0011], ["Si", 0.1637, 0.3357, 0.0015], ["Si", 0.3358, 0.6689, 0.0006], ["Si", 0.3328, 0.1752, 1.0], ["Si", 0.5004, 0.5024, 0.0003], ["Si", 0.6661, 0.8344, 0.0013], ["Si", 0.5, 0.0053, 0.999], ["Si", 0.6648, 0.3311, 0.9995], ["Si", 0.8359, 0.6658, 0.9991], ["Si", 0.8334, 0.1681, 0.0017], ["C", 0.1681, 0.6677, 0.013], ["C", 0.3301, 0.0017, 0.0112], ["C", 0.1643, 0.1683, 0.0138], ["C", 0.3342, 0.5012, 0.0137], ["C", 0.5, 0.8379, 0.0134], ["C", 0.5023, 0.3375, 0.0134], ["C", 0.6689, 0.6672, 0.0129], ["C", 0.833, 0.0002, 0.0136], ["C", 0.6655, 0.1672, 0.0137], ["C", 0.8313, 0.4985, 0.013], ["C", 0.9998, 0.8324, 0.0132], ["C", 0.9984, 0.3356, 0.0142], ["Si", 0.1671, 0.6671, 0.0531], ["Si", 0.3324, 0.9999, 0.0524], ["Si", 0.1664, 0.1668, 0.0535], ["Si", 0.3337, 0.5002, 0.0535], ["Si", 0.4998, 0.8347, 0.0533], ["Si", 0.5008, 0.3345, 0.0533], ["Si", 0.6674, 0.6663, 0.0532], ["Si", 0.8331, 0.9998, 0.0536], ["Si", 0.6662, 0.1667, 0.0534], ["Si", 0.8325, 0.4995, 0.053], ["Si", 0.0001, 0.8328, 0.0531], ["Si", 0.9996, 0.3341, 0.0538], ["C", 0.1667, 0.5, 0.0665], ["C", 0.3333, 0.8333, 0.0665], ["C", 0.1667, 1.0, 0.0665], ["C", 0.3333, 0.3333, 0.0665], ["C", 0.5, 0.6667, 0.0665], ["C", 0.5, 0.1667, 0.0665], ["C", 0.6667, 0.5, 0.0665], ["C", 0.8333, 0.8333, 0.0665], ["C", 0.6667, 1.0, 0.0665], ["C", 0.8333, 0.3333, 0.0665], ["C", 0.0, 0.6667, 0.0665], ["C", 0.0, 0.1667, 0.0665], ["Si", 0.1667, 0.5, 0.1065], ["Si", 0.3333, 0.8333, 0.1065], ["Si", 0.1667, 1.0, 0.1065], ["Si", 0.3333, 0.3333, 0.1065], ["Si", 0.5, 0.6667, 0.1065], ["Si", 0.5, 0.1667, 0.1065], ["Si", 0.6667, 0.5, 0.1065], ["Si", 0.8333, 0.8333, 0.1065], ["Si", 0.6667, 1.0, 0.1065], ["Si", 0.8333, 0.3333, 0.1065], ["Si", 0.0, 0.6667, 0.1065], ["Si", 0.0, 0.1667, 0.1065], ["C", 0.1667, 0.6667, 0.1199], ["C", 0.3333, 0.0, 0.1199], ["C", 0.1667, 0.1667, 0.1199], ["C", 0.3333, 0.5, 0.1199], ["C", 0.5, 0.8333, 0.1199], ["C", 0.5, 0.3333, 0.1199], ["C", 0.6667, 0.6667, 0.1199], ["C", 0.8333, 0.0, 0.1199], ["C", 0.6667, 0.1667, 0.1199], ["C", 0.8333, 0.5, 0.1199], ["C", 0.0, 0.8333, 0.1199], ["C", 0.0, 0.3333, 0.1199], ["Si", 0.1667, 0.6667, 0.1598], ["Si", 0.3333, 0.0, 0.1598], ["Si", 0.1667, 0.1667, 0.1598], ["Si", 0.3333, 0.5, 0.1598], ["Si", 0.5, 0.8333, 0.1598], ["Si", 0.5, 0.3333, 0.1598], ["Si", 0.6667, 0.6667, 0.1598], ["Si", 0.8333, 0.0, 0.1598], ["Si", 0.6667, 0.1667, 0.1598], ["Si", 0.8333, 0.5, 0.1598], ["Si", 0.0, 0.8333, 0.1598], ["Si", 0.0, 0.3333, 0.1598], ["C", 1.0, 0.5, 0.173], ["C", 0.1667, 0.8333, 0.173], ["C", 0.0, 0.0, 0.173], ["C", 0.1667, 0.3333, 0.173], ["C", 0.3333, 0.6667, 0.173], ["C", 0.3333, 0.1667, 0.173], ["C", 0.5, 0.5, 0.173], ["C", 0.6667, 0.8333, 0.173], ["C", 0.5, 1.0, 0.173], ["C", 0.6667, 0.3333, 0.173], ["C", 0.8333, 0.6667, 0.173], ["C", 0.8333, 0.1667, 0.173], ["Si", 1.0, 0.5, 0.213], ["Si", 0.1667, 0.8333, 0.213], ["Si", 0.0, 0.0, 0.213], ["Si", 0.1667, 0.3333, 0.213], ["Si", 0.3333, 0.6667, 0.213], ["Si", 0.3333, 0.1667, 0.213], ["Si", 0.5, 0.5, 0.213], ["Si", 0.6667, 0.8333, 0.213], ["Si", 0.5, 1.0, 0.213], ["Si", 0.6667, 0.3333, 0.213], ["Si", 0.8333, 0.6667, 0.213], ["Si", 0.8333, 0.1667, 0.213], ["C", 0.1667, 0.6667, 0.2264], ["C", 0.3333, 0.0, 0.2264], ["C", 0.1667, 0.1667, 0.2264], ["C", 0.3333, 0.5, 0.2264], ["C", 0.5, 0.8333, 0.2264], ["C", 0.5, 0.3333, 0.2264], ["C", 0.6667, 0.6667, 0.2264], ["C", 0.8333, 0.0, 0.2264], ["C", 0.6667, 0.1667, 0.2264], ["C", 0.8333, 0.5, 0.2264], ["C", 0.0, 0.8333, 0.2264], ["C", 0.0, 0.3333, 0.2264], ["H", 0.1667, 0.6667, 0.249], ["H", 0.3333, 0.0, 0.249], ["H", 0.1667, 0.1667, 0.249], ["H", 0.3333, 0.5, 0.249], ["H", 0.5, 0.8333, 0.249], ["H", 0.5, 0.3333, 0.249], ["H", 0.6667, 0.6667, 0.249], ["H", 0.8333, 0.0, 0.249], ["H", 0.6667, 0.1667, 0.249], ["H", 0.8333, 0.5, 0.249], ["H", 0.0, 0.8333, 0.249], ["H", 0.0, 0.3333, 0.249], ["Si", 0.5738, 0.1682, 0.9429], ["Zr", 0.8168, 0.7885, 0.7926], ["O", 0.648, 0.8147, 0.9671], ["Si", 0.9042, 0.6008, 0.636], ["O", 0.5185, 0.3316, 0.6607], ["O", 0.9907, 0.6244, 0.9165], ["O", 0.6451, 0.5458, 0.6982], ["O", 0.989, 0.3163, 0.923], ["O", 0.1672, 0.5285, 0.6875], ["O", 0.1332, 0.6639, 0.7925], ["O", 0.4511, 0.8586, 0.701], ["O", 0.0024, 0.9091, 0.7724], ["O", 0.7064, 0.0741, 0.7117], ["O", 0.6446, 0.3317, 0.6128], ["O", 0.6177, 0.7188, 0.7781], ["O", 0.4905, 0.6417, 0.73], ["Si", 0.0042, 0.0257, 0.9337], ["O", 0.823, 0.9245, 0.8194], ["O", 0.2102, 0.3593, 0.7183], ["O", 0.2644, 0.1502, 0.7805], ["Si", 0.6191, 0.9352, 0.6909], ["O", 0.3211, 0.5385, 0.7714], ["O", 0.8465, 0.6399, 0.8104], ["O", 0.2956, 0.4455, 0.9211], ["Zr", 0.4073, 0.3328, 0.9307], ["O", 0.9054, 0.3327, 0.7296], ["O", 0.1379, 0.7997, 0.9639], ["O", 0.6878, 0.7462, 0.8761], ["O", 0.1677, 0.9407, 0.8172], ["O", 0.2068, 0.5161, 0.8252], ["Si", 0.4731, 0.6833, 0.7618], ["O", 0.8215, 0.6523, 0.614], ["Si", 0.2864, 0.0272, 0.8422], ["O", 0.3587, 0.1899, 0.6136], ["O", 0.9157, 0.0736, 0.6532], ["Si", 0.5532, 0.6308, 0.6992], ["O", 0.0834, 0.3369, 0.7814], ["O", 0.6513, 0.2013, 0.754], ["O", 0.9976, 0.9951, 0.9669], ["O", 0.2872, 0.8667, 0.6575], ["O", 0.1491, 0.8592, 0.699], ["Si", 0.768, 0.0193, 0.6356], ["O", 0.8084, 0.3561, 0.7987], ["O", 0.9989, 0.5162, 0.9658], ["O", 0.1456, 0.1852, 0.9265], ["O", 0.1513, 0.3459, 0.9677], ["Zr", 0.2445, 0.7389, 0.6974], ["O", 0.5071, 0.0268, 0.9643], ["Si", 0.142, 0.3377, 0.9337], ["O", 0.5776, 0.0941, 0.8055], ["Zr", 0.3305, 0.6793, 0.8513], ["O", 0.8567, 0.6596, 0.9643], ["O", 0.6947, 0.8706, 0.6157], ["O", 0.8014, 0.4906, 0.6604], ["O", 0.529, 0.7122, 0.9196], ["Zr", 0.9505, 0.5371, 0.8166], ["O", 0.3418, 0.2153, 0.9671], ["O", 0.8032, 0.1525, 0.6139], ["Si", 0.0853, 0.1433, 0.6411], ["Zr", 0.1062, 0.4237, 0.7418], ["Si", 0.1395, 0.894, 0.6658], ["O", 0.6495, 0.3116, 0.9647], ["O", 0.861, 0.0346, 0.9244], ["Zr", 0.7652, 0.9356, 0.8574], ["O", 0.0287, 0.9119, 0.9162], ["O", 0.1378, 0.2822, 0.6158], ["O", 0.9919, 0.7669, 0.8709], ["O", 0.6878, 0.0762, 0.8557], ["O", 0.674, 0.31, 0.7028], ["O", 0.475, 0.9884, 0.6132], ["O", 0.0091, 0.743, 0.654], ["O", 0.2499, 0.9098, 0.7651], ["O", 0.4126, 0.584, 0.8715], ["Si", 0.649, 0.2432, 0.7866], ["O", 0.6562, 0.8024, 0.6912], ["Si", 0.2374, 0.4188, 0.6852], ["O", 0.4103, 0.5355, 0.6799], ["O", 0.9831, 0.5311, 0.6163], ["Si", 0.1663, 0.976, 0.783], ["Si", 0.5528, 0.0021, 0.8341], ["O", 0.2165, 0.0252, 0.8724], ["Si", 0.7337, 0.2294, 0.7237], ["O", 0.4998, 0.5246, 0.9642], ["Si", 0.5051, 0.6804, 0.9523], ["Si", 0.6613, 0.4207, 0.6809], ["Si", 0.5478, 0.6248, 0.8928], ["Si", 0.5029, 0.331, 0.6268], ["O", 0.4176, 0.7999, 0.768], ["O", 0.5544, 0.4875, 0.9052], ["O", 0.0239, 0.0146, 0.6135], ["Si", 0.0481, 0.9294, 0.8818], ["O", 0.6439, 0.9935, 0.6587], ["O", 0.1521, 0.0437, 0.6578], ["O", 0.3602, 0.6719, 0.966], ["O", 0.3291, 0.7041, 0.6157], ["O", 0.1859, 0.8481, 0.6107], ["O", 0.468, 0.187, 0.9216], ["Si", 0.2462, 0.7578, 0.7677], ["Si", 0.8419, 0.1715, 0.9337], ["O", 0.5481, 0.3197, 0.7891], ["O", 0.2006, 0.6977, 0.8788], ["Si", 0.2323, 0.4351, 0.7985], ["O", 0.8378, 0.1716, 0.9677], ["O", 0.6963, 0.1634, 0.923], ["Si", 0.3263, 0.8512, 0.6249], ["O", 0.4999, 0.4746, 0.615], ["O", 0.525, 0.8346, 0.8335], ["O", 0.3868, 0.192, 0.8322], ["O", 0.171, 0.2821, 0.6652], ["O", 0.1808, 0.6548, 0.7389], ["Si", 0.0295, 0.6449, 0.8824], ["O", 0.3894, 0.9551, 0.8463], ["Si", 0.3883, 0.264, 0.8019], ["O", 0.9654, 0.0112, 0.8713], ["O", 0.9483, 0.5176, 0.8589], ["O", 0.3426, 0.383, 0.8092], ["Si", 0.9966, 0.6534, 0.9501]]}, "structure_after_r2scan": {"lattice_angstrom": [[9.228, 5.328, 0.0], [-9.228, 5.328, 0.0], [0.0, 0.0, 47.279]], "sites_fractional": [["Si", 0.9971, 0.5044, 0.581], ["Si", 0.1665, 0.8362, 0.5766], ["Si", 0.0058, 0.0034, 0.5797], ["Si", 0.1597, 0.3222, 0.5827], ["Si", 0.3328, 0.6706, 0.5806], ["Si", 0.3355, 0.1693, 0.5784], ["Si", 0.4994, 0.4979, 0.5806], ["Si", 0.6734, 0.8407, 0.5808], ["Si", 0.4988, 0.0014, 0.5781], ["Si", 0.6642, 0.3332, 0.5778], ["Si", 0.8312, 0.6648, 0.5797], ["Si", 0.8292, 0.1654, 0.5798], ["C", 0.1656, 0.6661, 0.5661], ["C", 0.334, 0.0031, 0.5647], ["C", 0.1693, 0.1678, 0.5655], ["C", 0.3297, 0.4985, 0.5699], ["C", 0.5025, 0.8342, 0.5668], ["C", 0.4999, 0.3356, 0.5647], ["C", 0.6653, 0.6685, 0.5681], ["C", 0.8373, 0.0034, 0.5662], ["C", 0.6653, 0.167, 0.5659], ["C", 0.8319, 0.4998, 0.5659], ["C", 0.9971, 0.8323, 0.5663], ["C", 0.9986, 0.3354, 0.5688], ["Si", 0.1662, 0.6656, 0.5264], ["Si", 0.3337, 0.0011, 0.5256], ["Si", 0.1672, 0.1671, 0.5263], ["Si", 0.3322, 0.4993, 0.5277], ["Si", 0.5007, 0.8332, 0.5267], ["Si", 0.4997, 0.3338, 0.5258], ["Si", 0.6662, 0.667, 0.5271], ["Si", 0.8342, 0.0006, 0.5266], ["Si", 0.6663, 0.1665, 0.5261], ["Si", 0.8333, 0.4999, 0.5263], ["Si", 0.999, 0.8331, 0.5263], ["Si", 1.0, 0.3338, 0.5275], ["C", 0.1667, 0.5, 0.5132], ["C", 0.3333, 0.8333, 0.5132], ["C", 0.1667, 1.0, 0.5132], ["C", 0.3333, 0.3333, 0.5132], ["C", 0.5, 0.6667, 0.5132], ["C", 0.5, 0.1667, 0.5132], ["C", 0.6667, 0.5, 0.5132], ["C", 0.8333, 0.8333, 0.5132], ["C", 0.6667, 1.0, 0.5132], ["C", 0.8333, 0.3333, 0.5132], ["C", 0.0, 0.6667, 0.5132], ["C", 0.0, 0.1667, 0.5132], ["Si", 0.1667, 0.5, 0.4731], ["Si", 0.3333, 0.8333, 0.4731], ["Si", 0.1667, 1.0, 0.4731], ["Si", 0.3333, 0.3333, 0.4731], ["Si", 0.5, 0.6667, 0.4731], ["Si", 0.5, 0.1667, 0.4731], ["Si", 0.6667, 0.5, 0.4731], ["Si", 0.8333, 0.8333, 0.4731], ["Si", 0.6667, 1.0, 0.4731], ["Si", 0.8333, 0.3333, 0.4731], ["Si", 0.0, 0.6667, 0.4731], ["Si", 0.0, 0.1667, 0.4731], ["C", 0.1667, 0.6667, 0.4598], ["C", 0.3333, 0.0, 0.4598], ["C", 0.1667, 0.1667, 0.4598], ["C", 0.3333, 0.5, 0.4598], ["C", 0.5, 0.8333, 0.4598], ["C", 0.5, 0.3333, 0.4598], ["C", 0.6667, 0.6667, 0.4598], ["C", 0.8333, 0.0, 0.4598], ["C", 0.6667, 0.1667, 0.4598], ["C", 0.8333, 0.5, 0.4598], ["C", 0.0, 0.8333, 0.4598], ["C", 0.0, 0.3333, 0.4598], ["Si", 0.1667, 0.6667, 0.4199], ["Si", 0.3333, 0.0, 0.4199], ["Si", 0.1667, 0.1667, 0.4199], ["Si", 0.3333, 0.5, 0.4199], ["Si", 0.5, 0.8333, 0.4199], ["Si", 0.5, 0.3333, 0.4199], ["Si", 0.6667, 0.6667, 0.4199], ["Si", 0.8333, 0.0, 0.4199], ["Si", 0.6667, 0.1667, 0.4199], ["Si", 0.8333, 0.5, 0.4199], ["Si", 0.0, 0.8333, 0.4199], ["Si", 0.0, 0.3333, 0.4199], ["C", 1.0, 0.5, 0.4067], ["C", 0.1667, 0.8333, 0.4067], ["C", 0.0, 0.0, 0.4067], ["C", 0.1667, 0.3333, 0.4067], ["C", 0.3333, 0.6667, 0.4067], ["C", 0.3333, 0.1667, 0.4067], ["C", 0.5, 0.5, 0.4067], ["C", 0.6667, 0.8333, 0.4067], ["C", 0.5, 1.0, 0.4067], ["C", 0.6667, 0.3333, 0.4067], ["C", 0.8333, 0.6667, 0.4067], ["C", 0.8333, 0.1667, 0.4067], ["Si", 1.0, 0.5, 0.3666], ["Si", 0.1667, 0.8333, 0.3666], ["Si", 0.0, 0.0, 0.3666], ["Si", 0.1667, 0.3333, 0.3666], ["Si", 0.3333, 0.6667, 0.3666], ["Si", 0.3333, 0.1667, 0.3666], ["Si", 0.5, 0.5, 0.3666], ["Si", 0.6667, 0.8333, 0.3666], ["Si", 0.5, 1.0, 0.3666], ["Si", 0.6667, 0.3333, 0.3666], ["Si", 0.8333, 0.6667, 0.3666], ["Si", 0.8333, 0.1667, 0.3666], ["C", 0.1667, 0.6667, 0.3533], ["C", 0.3333, 0.0, 0.3533], ["C", 0.1667, 0.1667, 0.3533], ["C", 0.3333, 0.5, 0.3533], ["C", 0.5, 0.8333, 0.3533], ["C", 0.5, 0.3333, 0.3533], ["C", 0.6667, 0.6667, 0.3533], ["C", 0.8333, 0.0, 0.3533], ["C", 0.6667, 0.1667, 0.3533], ["C", 0.8333, 0.5, 0.3533], ["C", 0.0, 0.8333, 0.3533], ["C", 0.0, 0.3333, 0.3533], ["H", 0.1667, 0.6667, 0.3306], ["H", 0.3333, 0.0, 0.3306], ["H", 0.1667, 0.1667, 0.3306], ["H", 0.3333, 0.5, 0.3306], ["H", 0.5, 0.8333, 0.3306], ["H", 0.5, 0.3333, 0.3306], ["H", 0.6667, 0.6667, 0.3306], ["H", 0.8333, 0.0, 0.3306], ["H", 0.6667, 0.1667, 0.3306], ["H", 0.8333, 0.5, 0.3306], ["H", 0.0, 0.8333, 0.3306], ["H", 0.0, 0.3333, 0.3306], ["Si", 0.9996, 0.4977, 0.0006], ["Si", 0.1635, 0.8276, 0.9984], ["Si", 0.9989, 0.9962, 0.0009], ["Si", 0.1645, 0.3327, 0.0009], ["Si", 0.3354, 0.6663, 0.0005], ["Si", 0.3327, 0.1719, 0.9999], ["Si", 0.5008, 0.5006, 0.0008], ["Si", 0.6666, 0.8326, 0.0013], ["Si", 0.5008, 0.0025, 0.999], ["Si", 0.665, 0.3288, 0.9995], ["Si", 0.8368, 0.6634, 0.9988], ["Si", 0.8345, 0.1655, 0.0012], ["C", 0.1683, 0.6653, 0.013], ["C", 0.3309, 0.9993, 0.0111], ["C", 0.164, 0.1654, 0.0135], ["C", 0.3336, 0.4987, 0.0136], ["C", 0.5, 0.8356, 0.0133], ["C", 0.5025, 0.3352, 0.0133], ["C", 0.67, 0.6658, 0.0128], ["C", 0.8332, 0.9982, 0.0136], ["C", 0.6669, 0.1654, 0.0134], ["C", 0.8312, 0.4961, 0.0129], ["C", 0.0002, 0.8303, 0.0131], ["C", 0.9992, 0.3328, 0.0139], ["Si", 0.1673, 0.6667, 0.0531], ["Si", 0.3322, 0.9993, 0.0524], ["Si", 0.1661, 0.1663, 0.0533], ["Si", 0.3332, 0.4996, 0.0535], ["Si", 0.4998, 0.8343, 0.0532], ["Si", 0.5009, 0.3342, 0.0533], ["Si", 0.6679, 0.6662, 0.0531], ["Si", 0.833, 0.9995, 0.0535], ["Si", 0.6666, 0.1665, 0.0532], ["Si", 0.8323, 0.4989, 0.053], ["Si", 0.0, 0.8324, 0.0531], ["Si", 0.9997, 0.3335, 0.0536], ["C", 0.1667, 0.5, 0.0665], ["C", 0.3333, 0.8333, 0.0665], ["C", 0.1667, 1.0, 0.0665], ["C", 0.3333, 0.3333, 0.0665], ["C", 0.5, 0.6667, 0.0665], ["C", 0.5, 0.1667, 0.0665], ["C", 0.6667, 0.5, 0.0665], ["C", 0.8333, 0.8333, 0.0665], ["C", 0.6667, 1.0, 0.0665], ["C", 0.8333, 0.3333, 0.0665], ["C", 0.0, 0.6667, 0.0665], ["C", 0.0, 0.1667, 0.0665], ["Si", 0.1667, 0.5, 0.1065], ["Si", 0.3333, 0.8333, 0.1065], ["Si", 0.1667, 1.0, 0.1065], ["Si", 0.3333, 0.3333, 0.1065], ["Si", 0.5, 0.6667, 0.1065], ["Si", 0.5, 0.1667, 0.1065], ["Si", 0.6667, 0.5, 0.1065], ["Si", 0.8333, 0.8333, 0.1065], ["Si", 0.6667, 1.0, 0.1065], ["Si", 0.8333, 0.3333, 0.1065], ["Si", 0.0, 0.6667, 0.1065], ["Si", 0.0, 0.1667, 0.1065], ["C", 0.1667, 0.6667, 0.1199], ["C", 0.3333, 0.0, 0.1199], ["C", 0.1667, 0.1667, 0.1199], ["C", 0.3333, 0.5, 0.1199], ["C", 0.5, 0.8333, 0.1199], ["C", 0.5, 0.3333, 0.1199], ["C", 0.6667, 0.6667, 0.1199], ["C", 0.8333, 0.0, 0.1199], ["C", 0.6667, 0.1667, 0.1199], ["C", 0.8333, 0.5, 0.1199], ["C", 0.0, 0.8333, 0.1199], ["C", 0.0, 0.3333, 0.1199], ["Si", 0.1667, 0.6667, 0.1598], ["Si", 0.3333, 0.0, 0.1598], ["Si", 0.1667, 0.1667, 0.1598], ["Si", 0.3333, 0.5, 0.1598], ["Si", 0.5, 0.8333, 0.1598], ["Si", 0.5, 0.3333, 0.1598], ["Si", 0.6667, 0.6667, 0.1598], ["Si", 0.8333, 0.0, 0.1598], ["Si", 0.6667, 0.1667, 0.1598], ["Si", 0.8333, 0.5, 0.1598], ["Si", 0.0, 0.8333, 0.1598], ["Si", 0.0, 0.3333, 0.1598], ["C", 1.0, 0.5, 0.173], ["C", 0.1667, 0.8333, 0.173], ["C", 0.0, 0.0, 0.173], ["C", 0.1667, 0.3333, 0.173], ["C", 0.3333, 0.6667, 0.173], ["C", 0.3333, 0.1667, 0.173], ["C", 0.5, 0.5, 0.173], ["C", 0.6667, 0.8333, 0.173], ["C", 0.5, 1.0, 0.173], ["C", 0.6667, 0.3333, 0.173], ["C", 0.8333, 0.6667, 0.173], ["C", 0.8333, 0.1667, 0.173], ["Si", 1.0, 0.5, 0.213], ["Si", 0.1667, 0.8333, 0.213], ["Si", 0.0, 0.0, 0.213], ["Si", 0.1667, 0.3333, 0.213], ["Si", 0.3333, 0.6667, 0.213], ["Si", 0.3333, 0.1667, 0.213], ["Si", 0.5, 0.5, 0.213], ["Si", 0.6667, 0.8333, 0.213], ["Si", 0.5, 1.0, 0.213], ["Si", 0.6667, 0.3333, 0.213], ["Si", 0.8333, 0.6667, 0.213], ["Si", 0.8333, 0.1667, 0.213], ["C", 0.1667, 0.6667, 0.2264], ["C", 0.3333, 0.0, 0.2264], ["C", 0.1667, 0.1667, 0.2264], ["C", 0.3333, 0.5, 0.2264], ["C", 0.5, 0.8333, 0.2264], ["C", 0.5, 0.3333, 0.2264], ["C", 0.6667, 0.6667, 0.2264], ["C", 0.8333, 0.0, 0.2264], ["C", 0.6667, 0.1667, 0.2264], ["C", 0.8333, 0.5, 0.2264], ["C", 0.0, 0.8333, 0.2264], ["C", 0.0, 0.3333, 0.2264], ["H", 0.1667, 0.6667, 0.249], ["H", 0.3333, 0.0, 0.249], ["H", 0.1667, 0.1667, 0.249], ["H", 0.3333, 0.5, 0.249], ["H", 0.5, 0.8333, 0.249], ["H", 0.5, 0.3333, 0.249], ["H", 0.6667, 0.6667, 0.249], ["H", 0.8333, 0.0, 0.249], ["H", 0.6667, 0.1667, 0.249], ["H", 0.8333, 0.5, 0.249], ["H", 0.0, 0.8333, 0.249], ["H", 0.0, 0.3333, 0.249], ["Si", 0.5785, 0.1625, 0.9429], ["Zr", 0.8263, 0.7418, 0.794], ["O", 0.6486, 0.8128, 0.9669], ["Si", 0.9091, 0.5941, 0.6356], ["O", 0.5228, 0.323, 0.6604], ["O", 0.9991, 0.6116, 0.9169], ["O", 0.6541, 0.5356, 0.6977], ["O", 0.9953, 0.3041, 0.922], ["O", 0.1766, 0.5322, 0.6786], ["O", 0.124, 0.595, 0.7849], ["O", 0.4563, 0.8456, 0.7011], ["O", 0.0158, 0.8722, 0.7761], ["O", 0.713, 0.0639, 0.712], ["O", 0.6456, 0.3286, 0.6124], ["O", 0.6239, 0.6744, 0.7809], ["O", 0.5073, 0.6216, 0.7315], ["Si", 0.998, 0.0084, 0.9335], ["O", 0.8358, 0.8767, 0.8213], ["O", 0.1969, 0.3705, 0.7175], ["O", 0.272, 0.1137, 0.7853], ["Si", 0.6239, 0.9234, 0.6911], ["O", 0.333, 0.496, 0.7728], ["O", 0.8721, 0.6007, 0.8105], ["O", 0.301, 0.4232, 0.9198], ["Zr", 0.4261, 0.3331, 0.9321], ["O", 0.9038, 0.3225, 0.7326], ["O", 0.1389, 0.7939, 0.9638], ["O", 0.7094, 0.7477, 0.8799], ["O", 0.1867, 0.8997, 0.8209], ["O", 0.2256, 0.5092, 0.826], ["Si", 0.4827, 0.6451, 0.7637], ["O", 0.828, 0.6502, 0.6143], ["Si", 0.301, 0.9931, 0.8462], ["O", 0.359, 0.1873, 0.6134], ["O", 0.9175, 0.0695, 0.6529], ["Si", 0.5606, 0.6184, 0.6995], ["O", 0.0876, 0.311, 0.7866], ["O", 0.6455, 0.1839, 0.7538], ["O", 0.9899, 0.9834, 0.9667], ["O", 0.2948, 0.8695, 0.6573], ["O", 0.1539, 0.8487, 0.6991], ["Si", 0.7693, 0.014, 0.6353], ["O", 0.8102, 0.3145, 0.7996], ["O", 0.9986, 0.5092, 0.9661], ["O", 0.1403, 0.1643, 0.9263], ["O", 0.1563, 0.3401, 0.9669], ["Zr", 0.2498, 0.7287, 0.6947], ["O", 0.5101, 0.022, 0.9642], ["Si", 0.1465, 0.3196, 0.933], ["O", 0.5738, 0.0602, 0.8046], ["Zr", 0.3511, 0.6698, 0.8529], ["O", 0.8585, 0.6541, 0.9639], ["O", 0.6967, 0.8663, 0.6154], ["O", 0.8062, 0.4804, 0.6597], ["O", 0.5253, 0.7008, 0.9198], ["Zr", 0.9661, 0.4894, 0.8171], ["O", 0.3427, 0.2087, 0.9669], ["O", 0.8016, 0.1467, 0.6139], ["Si", 0.087, 0.138, 0.6408], ["Zr", 0.0996, 0.408, 0.7473], ["Si", 0.1424, 0.8874, 0.6661], ["O", 0.6481, 0.3079, 0.9642], ["O", 0.8579, 0.0221, 0.923], ["Zr", 0.7915, 0.9254, 0.8576], ["O", 0.0189, 0.8888, 0.917], ["O", 0.1373, 0.2785, 0.6159], ["O", 0.993, 0.7417, 0.8713], ["O", 0.7142, 0.0649, 0.8526], ["O", 0.6808, 0.2993, 0.7024], ["O", 0.4772, 0.988, 0.6129], ["O", 0.0165, 0.7325, 0.6545], ["O", 0.2609, 0.8739, 0.7686], ["O", 0.4366, 0.5725, 0.8714], ["Si", 0.6485, 0.2145, 0.7872], ["O", 0.6618, 0.7911, 0.6919], ["Si", 0.2369, 0.418, 0.6835], ["O", 0.4143, 0.526, 0.6813], ["O", 0.9862, 0.5254, 0.6157], ["Si", 0.1787, 0.939, 0.7871], ["Si", 0.5703, 0.9797, 0.8337], ["O", 0.2287, 0.9844, 0.8764], ["Si", 0.7344, 0.2164, 0.724], ["O", 0.5023, 0.5227, 0.9647], ["Si", 0.5059, 0.677, 0.9529], ["Si", 0.6669, 0.4093, 0.6802], ["Si", 0.5658, 0.6209, 0.8946], ["Si", 0.5045, 0.3267, 0.6265], ["O", 0.4233, 0.7582, 0.7704], ["O", 0.5794, 0.4895, 0.9077], ["O", 0.0272, 0.0117, 0.6133], ["Si", 0.0562, 0.9042, 0.8832], ["O", 0.6461, 0.9825, 0.6591], ["O", 0.1502, 0.0343, 0.6581], ["O", 0.3604, 0.6681, 0.9659], ["O", 0.3315, 0.7037, 0.6154], ["O", 0.1879, 0.846, 0.6107], ["O", 0.473, 0.1804, 0.9213], ["Si", 0.2557, 0.7219, 0.7661], ["Si", 0.8459, 0.163, 0.9331], ["O", 0.5526, 0.2943, 0.793], ["O", 0.208, 0.6785, 0.8784], ["Si", 0.2431, 0.4094, 0.8013], ["O", 0.8411, 0.1648, 0.9671], ["O", 0.7014, 0.1591, 0.9228], ["Si", 0.3295, 0.8508, 0.6245], ["O", 0.5019, 0.4711, 0.6152], ["O", 0.5457, 0.8147, 0.8333], ["O", 0.3941, 0.1591, 0.8364], ["O", 0.1767, 0.2746, 0.6655], ["O", 0.2026, 0.6369, 0.7356], ["Si", 0.0359, 0.6229, 0.8826], ["O", 0.4126, 0.9299, 0.8496], ["Si", 0.3929, 0.2322, 0.8065], ["O", 0.994, 0.0008, 0.87], ["O", 0.9583, 0.4909, 0.8598], ["O", 0.3415, 0.3473, 0.8141], ["Si", 0.9989, 0.6465, 0.9502]]}, "definitions": "The barrier for holes is the channel's valence edge less the insulator's, and that for electrons is the insulator's conduction edge less the channel's. By our own rule, the glass's valence edge passes over one filled level for every 20 anions, which in oxides usually puts it 0.2 to 0.7 eV under the highest, and with nitrogen can put it further. Its conduction edge passes over up to as many empty levels that are spread over fewer than ten atoms.", "run_times": ["r²SCAN and HSE06 on the channel's crystal (8 atoms): 8 s on 16 vCPUs (Intel Xeon).", "melt, quench and vibrations of the glass with PET-MAD, 6 runs (105 atoms): 2,096 to 2,919 s each on 4 vCPUs (AMD EPYC).", "r²SCAN relaxation of the glass in the DFT code, 6 runs (105 atoms): 147 to 298 s each on 16 vCPUs (AMD EPYC, Intel Xeon).", "levels of the glass in the DFT code, once with HSE06 and twice with dielectric-dependent PBE0, 6 runs (105 atoms): 172 to 448 s each on 16 vCPUs (AMD EPYC, Intel Xeon).", "melt and quench of the insulator on the channel with PET-MAD, 10 runs (285 atoms): 717 to 1,153 s each on 16 vCPUs (AMD EPYC, Intel Xeon).", "r²SCAN relaxation of the stack in the DFT code, 10 runs (381 atoms): 196 to 439 s each on 16 vCPUs (Intel Xeon)."]}